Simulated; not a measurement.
{"formula": "CrRuIr4", "space_group": "C2/m", "property": "Mössbauer parameters", "of": {"nucleus": "99Ru"}, "method": {"name": "r²SCAN", "program": "dft", "known_error": "In our tests its isomer shifts missed 11 measured ones by 0.06 mm/s on average, of a range of 1.9."}, "notes": ["The parameters are for atoms at rest. Velocities are for the γ ray of 89.4 keV. The coupling is eQVzz, for the excited level's tabulated quadrupole moment Q of +231 mb (Stone, IAEA, INDC(NDS)-0833, 2021).", "The hyperfine field rests on the calculated magnetic order, leaves out its orbital and dipolar parts, which can be as large, and isn't given as a value. In our tests on two oxides, with parallel spins, it was 0.9 and 2.9 times the measured one.", "The isomer shift is against Ru metal, from the density at the nucleus by a straight line that is fitted to the measured shifts of 11 sites. Four of those are complex ions, which we calculated in salts of our own choice. We haven't compared this nucleus's calculated couplings with measured ones.", "Spin–orbit coupling is left out, which can move the gradients at and beside Ir. In our tests it moved some heavy elements' by next to nothing, and Bi's in Bi₂Se₃ by over half.", "The gradients are those of the magnetic state, whose order, uneven filling of the orbitals or slight distortion can give a site a gradient or an asymmetry that the structure's symmetry forbids.", "The remaining notes are on the crystal's structure and ground state.", "r²SCAN puts the magnetic metals Cr, Fe and Co too low in energy beside many of their compounds, so one that has been made can seem unstable, most of all where that element is among its competing phases.", "r²SCAN can give a metal moments that are too large, or that the real one lacks, and can choose the wrong order."], "caution": "The crystal's structure or ground state is in some doubt; see the notes after the results.", "values": {"sites": {"Ru": {"isomer_shift_mm_per_s": -0.12, "quadrupole_coupling_mm_per_s": -0.23, "Vzz_1e21_V_per_m2": -3.02, "asymmetry": 0.28, "Vzz_axis": "at 40° to its shortest bond (to Ir)", "contact_hyperfine_field_T": null}}}, "structure": {"cell": {"a": 4.672, "b": 8.099, "c": 4.669, "beta": 109.7}, "sites": [["Cr", "2a", 0, 0, 0], ["Ru", "2d", 0, 0.5, 0.5], ["Ir", "4g", 0, 0.3354, 0], ["Ir", "4h", 0, 0.1653, 0.5]], "relaxed_in": "r²SCAN", "starting_structure": "a calculated one from the Alexandria database"}, "ground_state": {"method": "r²SCAN", "program": "dft", "energy_above_hull_meV_per_atom": 79, "magnetic_order": "antiferromagnetic"}, "notes_on_the_results": {"notes": ["At Ru the calculation gives a contact hyperfine field of size 1.2 T.", "By Löwdin's projections, Ru's d orbitals hold 7.24 electrons, and dxy + dx²−y² − (dxz + dyz)/2 − dz² is +0.02, with z along the axis of Vzz. These counts move charge from anions to cations, so they compare only between sites with like neighbours, and to about 0.03 electron. A positive imbalance makes Vzz more positive, but uneven p orbitals, which aren't counted, often outweigh it.", "The remaining notes are on the crystal's structure and ground state.", "In its magnetic order, a distortion shifts atoms by up to 0.01 Å, which is averaged out in the structure that is given."]}, "run_times": {"this_property": ["r²SCAN single point with electric field gradients, 2 runs (12 atoms, spin-polarised): 66 s (486 k-points) and 2.8 min (1,152 k-points) on 16 vCPUs (Intel Xeon).", "r²SCAN single point (12 atoms, 486 k-points, spin-polarised): 72 s on 16 vCPUs (AMD EPYC).", "Together these used 82 vCPU-minutes."]}}